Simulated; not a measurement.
{"formula": "CaY3In2", "space_group": "Pmma", "property": "magnetic ground state among collinear orders", "method": {"name": "r²SCAN", "program": "dft", "known_error": "On metals with no moment on V to Ni or in an f shell in our tests, it told rightly whether a magnet has a net moment or is an antiferromagnet in 4 of 7, gave moments to 7 of 18 that have no magnetic order, and made weak magnets' moments several times too large. Its competing phases and elements may have used one too. Put on one zero, their energies agreed within 0.13 meV per atom in nine of ten, but about one magnetic run in fifty ended in another state."}, "notes": ["The moments are spins alone, and a site's is that within a sphere whose radius is about 0.4 of its atom's shortest bond.", "A label such as Y1 counts that element's sites, in the structure's order.", "r²SCAN can give a metal moments that are too large, or that the real one lacks, and can choose the wrong order."], "caution": "Some of these results are doubtful; see the notes after them.", "values": {"magnetic_order": "antiferromagnetic", "kind_of_order_is_decided_in_this_method": true, "net_moment_μB_per_formula_unit": 0.0, "site_moments_μB": {"Y1": [0.37, -0.37], "Y2": [0.13, -0.13], "Y3": [0.06, -0.06], "In1": [0.04, -0.04], "In2": [0.03, -0.03]}, "list_of_orders": [{"order": "the ground state's order (spins opposed in none of the Y1–Y1 pairs at 3.41 Å, none at 5.39 Å and all at 9.39 Å)", "energy_meV_per_magnetic_atom": -11.1}, {"order": "parallel spins", "energy_meV_per_magnetic_atom": 0}, {"order": "spins opposed in half of the Y1–Y1 pairs at 3.41 Å, none at 5.39 Å and all at 9.39 Å", "energy_meV_per_magnetic_atom": 6.8}, {"order": "spins opposed in half of the Y1–Y1 pairs at 3.41 Å, none at 5.39 Å and none at 9.39 Å", "energy_meV_per_magnetic_atom": 7.7}]}, "structure": {"cell": {"a": 6.824, "b": 5.386, "c": 9.388}, "sites": [["Ca", "2a", 0, 0, 0], ["Y", "2d", 0, 0.5, 0.5], ["Y", "2e", 0.25, 0, 0.3315], ["Y", "2f", 0.25, 0.5, 0.8324], ["In", "2e", 0.25, 0, 0.663], ["In", "2f", 0.25, 0.5, 0.1681]], "relaxed_in": "r²SCAN", "starting_structure": "a calculated one from the Alexandria database"}, "ground_state": {"method": "r²SCAN", "program": "dft", "energy_above_hull_meV_per_atom": 0}, "notes_on_the_results": {"notes": ["By their coarse meshes of k-points, the list's energies can be several meV off.", "Spins are parallel out to 8.69 Å, and opposed in all of the Y1–Y1 pairs at 9.39 Å and in all at 9.99 Å. The spins form alternating (001) layers, 9.4 Å apart.", "This is the lowest state found from 13 collinear starts. The list's distances and energies, per magnetic atom, are from rougher runs with fewer k-points, on the structure relaxed from parallel spins. With the full k-points, and relaxed only where that promised a gain, this state lies 9.4 meV per magnetic atom below parallel spins. Relaxing this order promised next to no gain, so its structure is the one to which the parallel start relaxed. The list leaves out further states, from +9.8 up. The atoms that count as magnetic here are 1/3 of the Y."]}}